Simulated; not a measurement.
{"material": "amorphous Zn₈₀Hf₂₀ oxide", "family": "amorphous oxide semiconductors", "design": {"base": "Zn", "second": "Hf", "second_percent": 20, "third": null, "third_percent": 0, "fourth": null, "fourth_percent": 0}, "nominal_atomic_percent": {"Hf": 9.09, "O": 54.55, "Zn": 36.36}, "method": "One cell of this glass, which learned potentials quenched from the melt and DFT then relaxed. One cell's values scatter about the glass's. Springs kept the hot anions from pairing. So fast a quench leaves more disorder than a real glass has, and the composition may really crystallise or unmix. VASP then calculated the cells in r²SCAN+rVV10 at one k-point, without spin. A cell counts as relaxed if no force is over 0.15 eV/Å. A learned potential proposes how the ions follow a strain or a field, and directions in which it slides are pinned. That can leave one cell's modulus a fifth too high. The moduli are Voigt's averages, an upper bound. Neighbours are counted within 1.32 times the cation's usual distance to its three nearest anions, and their means are over the cations. The mean bond length averages each kind of bond's median. The formation energy is from the elements' crystals and molecules, whose runs had their own cutoff and k-meshes, with no correction. The electrons' responses are plain r²SCAN's. The spectrum is of independent electrons on a finer mesh, with the empty bands raised by HSE06's shift. Tauc's line is fitted where α is 30,000 to 200,000 per cm, and no gap is given where it ends well below the cells' lowest transitions. The index is at 633 nm, from ε∞ in a finite field, with that spectrum's dispersion.", "check_against_measurements": {"summary": "Against measurements on dense films and bulk glasses of oxides and oxynitrides, this method's mean error, and its root-mean-square error in a change, were: density 1% low and 5% (45 cases); Young's modulus 18% low and 21% (29 cases); index 1% high and 3% (34 cases); dielectric constant κ 3% low and 37% (76 cases); Tauc gap 13% low and 23% (31 cases, and 1 with no value). Over amorphous materials of all sorts, they were 1% high and 2% for 50 bond lengths, and 1% high and 13% for 53 coordination numbers. No formation energy or thermal conductivity was compared.", "properties": {"density": {"bar": "met", "least_change_taken_as_resolved": "12%"}, "Young's modulus": {"bar": "missed, with an error in a change of 21% (23% among films), against a bar of 11% and 64% for predicting no change", "least_change_taken_as_resolved": "26%"}, "refractive index": {"bar": "missed, with an error in a change of 4.1% among films, against a bar of 3.5% and 19% for predicting no change", "least_change_taken_as_resolved": "7%"}, "dielectric constant κ": {"bar": "missed, with an error in a change of 37% (45% among films), against a bar of 15% and 90% for predicting no change", "least_change_taken_as_resolved": "57%"}, "mean bond length": {"bar": "missed, with an error in a change of 2.7% among films, against a bar of 2% and 22% for predicting no change", "least_change_taken_as_resolved": "4%"}, "mean coordination number": {"bar": "missed, with an error in a change of 13% (15% among films), against a bar of 10% and 69% for predicting no change", "least_change_taken_as_resolved": "17%"}}}, "atoms_in_the_cell": {"Hf": 9, "O": 54, "Zn": 36}, "density_g_per_cm3": 6.494, "youngs_modulus_gpa": 95.468, "mean_coordination": 4.622, "mean_bond_length_angstrom": 2.016, "formation_energy_ev_per_atom": -2.093, "bulk_modulus_gpa": 102.915, "shear_modulus_gpa": 35.48, "failures": [], "structure_from_the_learned_potential": {"cubic_cell_side_angstrom": 10.737, "positions_angstrom": {"Hf": [[0.733, 1.625, 3.561], [10.657, 10.39, 6.526], [6.119, 8.853, 8.886], [6.649, 6.507, 4.482], [5.631, 7.899, 1.647], [2.865, 5.426, 10.622], [9.242, 4.402, 4.97], [0.363, 7.902, 9.209], [8.484, 9.547, 0.852]], "O": [[7.305, 7.044, 2.476], [1.195, 8.739, 0.33], [1.094, 1.151, 7.312], [2.184, 2.125, 4.807], [7.646, 10.494, 9.956], [2.156, 4.44, 6.982], [9.573, 2.705, 3.739], [0.295, 5.113, 4.261], [10.267, 3.868, 6.695], [1.719, 3.916, 9.682], [5.277, 2.981, 4.261], [5.865, 2.395, 9.774], [6.267, 10.424, 7.517], [3.616, 1.564, 7.868], [7.816, 8.013, 8.065], [0.902, 2.82, 1.944], [10.166, 9.466, 8.287], [4.062, 9.195, 2.093], [2.041, 6.685, 9.251], [4.215, 0.016, 4.915], [6.718, 8.014, 10.65], [6.647, 8.403, 4.967], [7.256, 0.244, 4.306], [4.641, 10.013, 9.869], [4.573, 1.206, 2.074], [1.927, 7.995, 3.426], [2.21, 0.798, 10.708], [1.711, 9.783, 5.604], [7.577, 4.71, 3.623], [4.939, 6.668, 3.213], [9.659, 8.89, 5.425], [1.383, 6.054, 1.263], [5.602, 5.553, 5.94], [4.743, 7.719, 8.151], [1.541, 10.736, 2.75], [4.304, 4.905, 8.942], [2.031, 9.223, 8.478], [10.311, 0.47, 4.666], [7.834, 3.13, 6.03], [8.992, 2.718, 9.489], [9.521, 4.412, 1.387], [9.008, 0.834, 6.939], [9.655, 8.759, 2.542], [2.986, 6.816, 5.95], [7.431, 5.218, 10.467], [4.044, 7.082, 0.43], [0.4, 7.104, 7.116], [9.482, 8.029, 10.657], [6.84, 9.604, 1.972], [3.694, 3.852, 0.856], [9.641, 0.494, 1.137], [8.445, 6.156, 5.517], [7.222, 2.158, 1.572], [10.053, 5.977, 9.247]], "Zn": [[3.81, 10.647, 0.794], [3.011, 9.737, 3.747], [5.964, 10.138, 5.59], [2.898, 0.65, 6.227], [6.337, 0.576, 2.656], [7.958, 5.467, 1.697], [3.182, 3.397, 8.314], [6.632, 3.207, 3.026], [2.143, 0.419, 8.826], [2.042, 2.67, 0.419], [8.338, 10.254, 8.159], [9.382, 4.419, 10.177], [9.183, 7.482, 6.692], [0.494, 4.713, 2.368], [1.299, 5.804, 5.746], [8.238, 9.192, 4.053], [0.324, 9.086, 3.935], [2.543, 7.947, 1.549], [5.036, 2.54, 0.782], [10.703, 7.482, 1.466], [0.71, 5.061, 8.239], [7.653, 1.684, 10.324], [2.116, 8.283, 6.773], [6.087, 3.761, 5.752], [8.164, 6.853, 9.634], [1.192, 2.873, 6.434], [5.218, 0.897, 8.679], [3.399, 6.961, 4.146], [3.948, 1.742, 3.884], [3.405, 8.255, 9.491], [8.975, 2.681, 7.628], [4.277, 6.05, 7.264], [0.75, 10.57, 0.927], [5.972, 4.398, 9.659], [8.511, 1.435, 5.059], [9.295, 2.431, 1.724]]}}, "structure_relaxed_by_dft": {"cubic_cell_side_angstrom": 10.724, "positions_angstrom": {"Hf": [[0.693, 1.62, 3.541], [10.633, 10.388, 6.522], [6.101, 8.823, 8.868], [6.638, 6.491, 4.481], [5.616, 7.891, 1.655], [2.882, 5.414, 10.591], [9.234, 4.412, 4.969], [0.356, 7.899, 9.2], [8.461, 9.514, 0.875]], "O": [[7.305, 7.045, 2.472], [1.201, 8.715, 0.316], [1.099, 1.171, 7.279], [2.165, 2.132, 4.764], [7.627, 10.461, 9.96], [2.224, 4.449, 6.943], [9.534, 2.726, 3.714], [0.306, 5.102, 4.26], [10.29, 3.907, 6.705], [1.712, 3.915, 9.652], [5.343, 2.849, 4.355], [5.885, 2.393, 9.742], [6.27, 10.397, 7.511], [3.628, 1.553, 7.842], [7.787, 7.988, 8.048], [0.853, 2.798, 1.912], [10.135, 9.439, 8.272], [4.046, 9.185, 2.094], [2.038, 6.666, 9.223], [4.191, 0.012, 4.896], [6.714, 8.009, 10.653], [6.606, 8.4, 4.92], [7.248, 0.262, 4.312], [4.632, 9.996, 9.862], [4.537, 1.227, 2.07], [1.905, 7.966, 3.403], [2.188, 0.795, 10.695], [1.689, 9.772, 5.574], [7.569, 4.708, 3.629], [4.934, 6.618, 3.186], [9.645, 8.893, 5.414], [1.394, 6.039, 1.249], [5.586, 5.539, 5.937], [4.709, 7.707, 8.13], [1.487, 10.698, 2.757], [4.303, 4.892, 8.927], [2.018, 9.229, 8.461], [10.268, 0.516, 4.699], [7.858, 3.163, 6.07], [9.064, 2.689, 9.533], [9.515, 4.439, 1.387], [8.997, 0.844, 6.97], [9.646, 8.744, 2.54], [2.987, 6.84, 5.917], [7.433, 5.191, 10.432], [4.045, 7.071, 0.414], [0.412, 7.104, 7.101], [9.471, 8.019, 10.64], [6.817, 9.593, 2.001], [3.701, 3.835, 0.84], [9.593, 0.49, 1.155], [8.441, 6.173, 5.491], [7.172, 2.166, 1.558], [10.048, 5.984, 9.216]], "Zn": [[3.797, 10.645, 0.788], [2.983, 9.72, 3.741], [5.936, 10.126, 5.583], [2.885, 0.646, 6.208], [6.252, 0.549, 2.699], [7.932, 5.457, 1.684], [3.185, 3.375, 8.303], [6.708, 3.126, 3.127], [2.137, 0.438, 8.813], [2.038, 2.665, 0.415], [8.318, 10.237, 8.16], [9.427, 4.43, 10.164], [9.176, 7.48, 6.693], [0.514, 4.703, 2.365], [1.311, 5.824, 5.72], [8.218, 9.198, 4.05], [0.321, 9.051, 3.942], [2.539, 7.92, 1.538], [5.131, 2.587, 0.829], [10.681, 7.447, 1.459], [0.751, 5.097, 8.195], [7.666, 1.666, 10.303], [2.123, 8.291, 6.76], [6.075, 3.745, 5.823], [8.151, 6.834, 9.623], [1.213, 2.902, 6.391], [5.226, 0.89, 8.667], [3.383, 6.935, 4.105], [3.911, 1.769, 3.872], [3.388, 8.257, 9.488], [9.035, 2.684, 7.657], [4.228, 6.031, 7.244], [0.724, 10.545, 0.913], [5.98, 4.382, 9.613], [8.475, 1.461, 5.099], [9.277, 2.456, 1.689]]}}, "run_times": ["melt and quench on the learned potential PET-MAD-S 1.6 (with VASP's single points, to correct its pressure), 6 runs (99 atoms): 1,905 to 3,090 s each on 16 vCPUs (AMD EPYC, Intel Xeon).", "r²SCAN+rVV10 relaxation in VASP, 6 runs (99 atoms): 951 to 3,708 s each on 16 vCPUs (AMD EPYC, Intel Xeon).", "r²SCAN response to a field in VASP, 4 runs (99 atoms): 1,311 to 3,300 s each on 16 vCPUs (AMD EPYC, Intel Xeon).", "r²SCAN+rVV10 force constants in VASP, 4 runs (99 atoms): 1,350 to 4,097 s each on 16 vCPUs (AMD EPYC, Intel Xeon).", "r²SCAN+rVV10 elastic constants in VASP, 6 runs (99 atoms): 2,186 to 3,092 s each on 16 vCPUs (AMD EPYC).", "HSE06 levels in VASP, 4 runs (99 atoms): 370 to 729 s each on 16 vCPUs (AMD EPYC).", "r²SCAN optical spectrum in VASP, 4 runs (99 atoms): 1,555 to 4,086 s each on 16 vCPUs (AMD EPYC, Intel Xeon)."]}